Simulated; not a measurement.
{"formula": "K2LiAlCl6", "space_group": "Fm-3m", "property": "spin–orbit splittings at the band edges", "method": {"name": "r²SCAN with spin–orbit coupling", "program": "dft", "known_error": "In our tests on 11 semiconductors with no atom heavier than tellurium, r²SCAN's split-off energies were typically 5% under the measured ones (in Carrier and Wei, arXiv:cond-mat/0403409), while its gaps are usually too narrow, and its spin splittings have had only one test against measurement (Sakano et al., arXiv:1205.3005)."}, "notes": ["The bands, and so the gap, were made self-consistent with spin–orbit coupling, with no atom moved.", "The crystal has an inversion, which with time reversal keeps every level twofold, so no band's spins are split.", "The remaining notes are on the crystal's structure and ground state.", "The gap of a halide in r²SCAN is typically 25 to 35% too narrow, by our tests."], "structure": {"cell": {"a": 9.75}, "sites": [["K", "8c", 0.25, 0.25, 0.25], ["Li", "4a", 0, 0, 0], ["Al", "4b", 0.5, 0.5, 0.5], ["Cl", "24e", 0.2613, 0, 0]], "relaxed_in": "r²SCAN", "starting_structure": "a calculated one from the Alexandria database"}, "values": {"r²SCAN_gap_without_the_coupling_eV": 4.86, "r²SCAN_gap_with_the_coupling_eV": 4.84, "valence_top_at": "Γ", "conduction_bottom_at": "Γ", "valence_split_off_energy_eV": 0.069, "valence_spin_splitting_meV": 0, "valence_spin_splitting_coefficient_α_eV_Å": 0, "conduction_spin_splitting_meV": 0, "conduction_spin_splitting_coefficient_α_eV_Å": 0}, "ground_state": {"method": "r²SCAN", "program": "dft", "energy_above_hull_meV_per_atom": 36, "magnetic_order": "none"}, "notes_on_the_results": {"notes": ["Without the coupling, the valence edge at Γ is a threefold level. With it, the edge there is fourfold, counting spins, and a twofold level lies 69 meV lower, which is the split-off energy.", "Without the coupling, the conduction edge isn't a threefold level that lies clear of the other bands, so it gets no split-off energy."]}, "run_times": {"this_property": ["r²SCAN+SOC single point with band energies (10 atoms, 4×4×4 k-mesh, with a search for the band edges over many further k-points): 7 s on 16 vCPUs (Intel Xeon)."]}}